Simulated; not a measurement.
{"formula": "Zr4Ni3Al16", "space_group": "P4/mmm", "property": "relaxed structure and formation energy", "method": {"name": "r²SCAN", "program": "dft", "known_error": "On alloys and other crystals with few anions or none in our tests, it missed measured formation enthalpies by 0.05 eV per atom and volumes by 1.5% on average. Its competing phases and elements may have used any of our builds. Put on one zero, their energies agreed within 0.13 meV per atom in nine of ten, but about one magnetic run in fifty ended in another state."}, "notes": ["A learned potential took the relaxation's first steps, and DFT finished it. No distortion of lower symmetry was looked for, except any that an order of spins or orbitals brings, so the crystal may be unstable against one.", "The hull is built from a list of measured and predicted phases of these elements, in the same method. Most of those were relaxed by a learned potential and then loosely by DFT, which in a few left the potential's cell as it was.", "In our tests the cohesive energies of 22 transition metals missed by 0.4 eV per atom on average, and a compound carries its elements' errors in proportion.", "The states at the Fermi level are averaged over about 0.1 eV.", "A label such as Ni1 counts that element's sites, in the structure's order.", "The formation energy is relative to ω-Zr (lower in r²SCAN than its usual form), ferromagnetic fcc Ni and fcc Al.", "Our list of phases has no other structure of this formula, so none was compared."], "structure": {"cell": {"a": 5.869, "c": 10.814}, "sites": [["Zr", "4i", 0, 0.5, 0.1886], ["Ni", "1a", 0, 0, 0], ["Ni", "2e", 0, 0.5, 0.5], ["Al", "2g", 0, 0, 0.216], ["Al", "2h", 0.5, 0.5, 0.196], ["Al", "4j", 0.2772, 0.2772, 0], ["Al", "8r", 0.2544, 0.2544, 0.379]], "relaxed_in": "r²SCAN", "before_relaxation": {"source": "a calculated one from the Alexandria database", "space_group": "P4/mmm", "cell": {"a": 5.908, "c": 10.876}, "sites": [["Zr", "4i", 0, 0.5, 0.1884], ["Ni", "1a", 0, 0, 0], ["Ni", "2e", 0, 0.5, 0.5], ["Al", "2g", 0, 0, 0.2161], ["Al", "2h", 0.5, 0.5, 0.1967], ["Al", "4j", 0.2774, 0.2774, 0], ["Al", "8r", 0.2541, 0.2541, 0.3785]]}}, "values": {"formation_energy_eV_per_atom": -0.485, "energy_above_hull_meV_per_atom": 83, "cohesive_energy_eV_per_atom": 4.58, "band_gap_eV": 0.0, "states_at_fermi_level_per_eV_per_atom": 0.4, "unenhanced_sommerfeld_coefficient_mJ_per_K2_per_mol_of_atoms": 0.95, "density_g_per_cm3": 4.34, "volume_Å3_per_atom": 16.2, "magnetic_order": "none", "dimensions_of_bonding": 3, "is_polar": false, "nearest_neighbours_Å": {"Ni–Al": 2.3, "Al–Al": 2.62, "Zr–Al": 2.92}, "neighbours": {"Zr": "12 Al (8 at 2.92, 2 at 2.94 and 2 at 2.95 Å)", "Ni1": "6 Al (4 at 2.30 and 2 at 2.34 Å) [octahedron]", "Ni2": "8 Al at 2.45 Å [cube]", "Al1 and Al3": "1 Ni at 2.30 to 2.34 Å, 4 Al at 2.62 to 2.81 Å and 4 Zr at 2.92 to 2.95 Å", "Al2": "8 Al (4 at 2.81 and 4 at 2.84 Å) and 4 Zr at 2.94 Å [cuboctahedron]", "Al4": "2 Ni at 2.45 Å, 7 Al at 2.62 to 2.99 Å and 2 Zr at 2.92 Å"}, "shortest_distances_of_other_pairs_Å": {"Zr–Ni": 3.37}, "lowest_mixture_of_other_formulas": [{"formula": "ZrAl3", "space_group": "I4/mmm", "share_of_atoms": 0.609, "formation_energy_eV_per_atom": -0.525, "structure_is_from": "the Materials Project"}, {"formula": "Ni2Al3", "space_group": "P-3m1", "share_of_atoms": 0.326, "formation_energy_eV_per_atom": -0.64, "structure_is_from": "the Materials Project"}, {"formula": "ZrAl2", "space_group": "P6_3/mmc", "share_of_atoms": 0.065, "formation_energy_eV_per_atom": -0.607, "structure_is_from": "the Materials Project"}], "energy_above_that_mixture_meV_per_atom": 83}, "notes_on_the_results": {"notes": ["No lower state came from starting with parallel or opposed spins."]}, "run_times": {"relaxation_and_ground_state": ["The learned potential PET-OMat, first guess at the structure, which DFT may not use (23 atoms): 8 s on 4 vCPUs (Intel Xeon).", "r²SCAN single point, 3 runs (23 atoms): from 27 s (108 k-points, light settings) to 34 s (36 k-points, spin-polarised) on 4 vCPUs (Intel Xeon), summing to 90 s.", "r²SCAN single point, 9 runs: from 5 s (23 atoms, 100 k-points, spin-polarised, light settings) to 22 s (46 atoms, 54 k-points, spin-polarised, light settings) on 16 vCPUs, summing to 1.8 min.", "r²SCAN relaxation (23 atoms, 100 k-points, 4 steps): 9 s on 16 vCPUs (AMD EPYC).", "r²SCAN single point with band energies (23 atoms, 128 k-points, bands at 72 k-points): 9 s on 16 vCPUs (AMD EPYC).", "Together these used 40 vCPU-minutes."]}}